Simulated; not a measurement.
{"material": "amorphous SiO₂/largely crystalline HfO₂ with an oxide layer of 75% Nb and 25% Sr", "family": "dipole layers between amorphous silica and largely crystalline hafnia", "design": {"dopant": "Sr", "codopant": "Nb", "share": 75}, "added_cations_1e14_per_cm2": {"Nb": 5.44, "Sr": 1.81}, "method": "Learned potentials made this structure. NEP89 quenched the two films, and PET-MAD relaxed them, and then, with every mass set to 25 u, melted the middle of the stack at 5000 K, held it at 3200 K for 4.5 ps, cooled it to 1400 K in 9 ps and then to 100 K, and relaxed it. r²SCAN at 500 eV (PAW, Γ point, dipole correction) then relaxed it for up to 12 steps, towards 0.12 eV/Å. Atoms tagged 0 stayed where the potentials put them, and those tagged 2 moved as one body. The undoped stacks' and crystalline oxides' values were calculated beforehand in the DFT code, with the same PAW files. A threshold shift is the vacuum step of a blank, which is the same stack with a layer of HfO₂, less this stack's.", "check_against_measurements": "This method missed its check: for six elements, differences between mean shifts were 0.32 V off, where 0.25 was allowed and predicting no change gives 0.44. That supports a large change's direction, and not its size. The other quantities are unchecked. No measured shift was compared for Nb. Measured with Sr alone, in other stacks: the most negative of five caps of unknown dose (Kirsch et al., Applied Physics Letters, 2008), whose shifts were 0.25 to 0.6 V in size (Sivasubramani et al., VLSI Symposium 2007).", "limits": "There is no silicon channel, gate metal or fixed charge, and the layer was put at the interface by hand. The potentials have no explicit long-range electrostatics. PET-MAD's energies favour large dipoles more than r²SCAN's do, so it probably exaggerates differences between layers. The slab's free faces can set its gap. The melt's height is fixed by an assumed volume for each oxide, which the added thickness mostly repeats.", "note": "This is one small glass. Its step scatters from glass to glass by 0.6 to 1.2 V, depending on the layer, so only the mean of many is a prediction. A state's shares are as the DFT code divides it among the atoms, and another division would give other shares.", "zero_of_the_shifts": "The blank only adds HfO₂ to HfO₂, which should shift nothing, yet its vacuum step lies 0.26 ± 0.05 V from that of the stack with no layer, for an unknown cause. So the zero of these shifts is unsure by about that much, and those from the blank were mostly more negative than the measured ones.", "threshold_shift_of_all_cells_V": {"mean": -0.516, "standard_error": 0.071, "cells": 128, "mean_from_the_stack_with_no_layer": -0.252}, "r2SCAN": {"vacuum_step_hafnia_less_silica_eV": -0.914, "slab_gap_eV": 3.423, "highest_filled_state_shares": {"O": 0.95, "Si": 0.0, "Hf": 0.04, "Sr": 0.0, "Nb": 0.01}, "lowest_empty_state_shares": {"O": 0.31, "Si": 0.0, "Hf": 0.06, "Sr": 0.0, "Nb": 0.63}, "threshold_shift_V": -0.514, "largest_force_left_eV_per_angstrom": 0.085, "dopants": {"Nb": {"effective_coordination_number": 5.03, "oxygen_bond_angstrom": 1.948, "share_of_its_oxygens_on_Si": 0.25, "share_of_its_oxygens_on_Hf": 0.54}, "Sr": {"effective_coordination_number": 5.12, "oxygen_bond_angstrom": 2.566, "share_of_its_oxygens_on_Si": 0.36, "share_of_its_oxygens_on_Hf": 0.55}}, "Si_O_Si_bridges": 44, "oxygens_on_one_Si": 8, "O_O_bonds": 0}, "structure_from_the_learned_potentials": {"cell_angstrom": [10.5, 10.5, 30.0], "elements": "O Si Si Si O O O Si O O O Si Si O Si O Si Si Si O Si O O Si O O O Si Si O O O O O Si O O Si O O Si O O O O Si O O Si O O O O Si O Si O O O Si Si O O Si O O O O O O O O O O O O O O O Hf O O O Hf O O O Hf O O Hf O Hf O O O O Hf O O O Hf O O Hf O O Hf Hf Hf O O O Hf O Hf O O O O O Hf Hf Hf Hf O O O Hf Hf O O Hf O O O Hf Hf Hf O Hf O O O O O O Sr O Sr Nb O O O O O O O O Nb Nb O Nb Nb Nb O O O O", "tags": "0011110000011011100100011010011000111010011111001101010011111000110111101221211111121212122121112112222112212112212122121212211112221222112122211111111111111111111111111", "positions_angstrom": [[3.377, 3.662, 6.165], [4.443, 4.417, 7.149], [7.148, 6.526, 9.384], [6.736, 9.789, 13.185], [7.785, 6.69, 12.657], [9.548, 8.431, 16.023], [4.053, 10.207, 8.614], [3.452, 9.07, 7.611], [10.32, 10.194, 5.978], [0.429, 7.787, 7.262], [9.6, 4.135, 7.476], [3.848, 8.392, 13.013], [5.136, 0.691, 9.37], [0.727, 4.237, 5.521], [1.706, 4.968, 14.824], [4.372, 1.922, 10.164], [1.194, 7.656, 11.624], [1.226, 7.245, 8.61], [0.24, 4.218, 8.595], [3.021, 5.036, 13.836], [5.361, 7.169, 7.093], [0.87, 9.965, 8.433], [9.397, 2.346, 5.488], [8.574, 7.792, 11.764], [0.758, 0.947, 10.401], [4.699, 8.564, 6.706], [7.971, 2.185, 10.54], [9.644, 3.925, 5.889], [10.428, 0.563, 9.108], [2.371, 8.655, 12.274], [8.902, 0.03, 9.527], [4.219, 6.012, 7.026], [7.773, 5.666, 8.121], [6.551, 6.678, 6.101], [1.202, 2.036, 11.507], [6.067, 4.687, 13.137], [10.03, 3.759, 9.941], [0.819, 9.331, 6.933], [0.749, 3.853, 14.222], [2.749, 7.837, 8.448], [1.814, 3.294, 6.368], [8.283, 7.44, 10.158], [1.817, 8.313, 16.971], [5.149, 9.379, 12.828], [7.16, 9.403, 14.74], [3.309, 5.607, 12.329], [6.019, 4.172, 6.756], [0.948, 5.666, 8.706], [7.508, 0.834, 9.763], [6.462, 1.222, 8.496], [9.992, 1.498, 7.855], [10.165, 7.826, 12.2], [1.41, 1.772, 5.957], [3.63, 3.395, 10.126], [2.364, 9.515, 6.482], [7.235, 5.285, 6.611], [1.849, 6.158, 11.806], [2.097, 3.061, 10.604], [0.863, 7.861, 10.055], [9.087, 3.193, 11.134], [7.091, 5.303, 12.129], [4.112, 3.984, 8.673], [5.928, 7.349, 8.621], [10.37, 1.303, 6.274], [6.567, 5.572, 10.565], [10.216, 2.504, 12.099], [1.483, 3.366, 7.966], [7.827, 9.169, 12.146], [7.044, 0.873, 13.326], [8.398, 4.333, 11.963], [3.961, 4.484, 11.317], [8.346, 4.826, 5.495], [1.716, 3.91, 20.716], [3.343, 5.3, 22.695], [10.342, 0.049, 22.692], [8.48, 1.343, 20.79], [6.841, 7.827, 22.505], [5.101, 6.742, 20.803], [8.648, 3.951, 20.682], [3.351, 8.214, 20.455], [5.156, 9.223, 20.482], [6.915, 1.411, 18.794], [6.931, 9.372, 18.695], [10.343, 3.826, 24.08], [1.506, 9.187, 20.688], [8.591, 2.532, 24.452], [10.122, 1.422, 18.962], [1.592, 1.163, 22.974], [4.54, 2.081, 18.284], [5.091, 7.785, 24.46], [3.343, 3.825, 24.077], [5.455, 4.735, 17.15], [5.094, 1.162, 22.974], [3.201, 4.267, 18.652], [1.498, 6.673, 20.933], [9.066, 6.04, 17.058], [3.341, 2.574, 22.491], [6.112, 2.897, 17.236], [5.026, 1.421, 20.749], [1.596, 4.972, 24.511], [3.342, 0.047, 22.689], [8.592, 6.418, 22.992], [1.591, 2.532, 24.445], [5.223, 4.02, 20.18], [1.636, 5.422, 19.369], [8.592, 10.229, 24.508], [10.343, 5.302, 22.699], [6.83, 7.99, 20.346], [10.341, 9.082, 24.087], [1.374, 0.171, 19.253], [3.204, 6.794, 19.034], [5.092, 2.531, 24.446], [10.335, 2.577, 22.493], [8.691, 5.362, 18.984], [5.093, 4.971, 24.51], [10.316, 8.068, 20.4], [10.333, 7.829, 22.506], [8.59, 7.786, 24.467], [1.589, 1.829, 15.954], [6.841, 2.575, 22.492], [6.867, 6.566, 18.857], [8.592, 1.165, 22.977], [6.952, 2.839, 20.364], [5.094, 6.414, 22.988], [6.844, 3.824, 24.08], [3.6, 8.422, 14.636], [3.23, 9.796, 18.989], [6.842, 1.991, 15.68], [5.206, 0.098, 18.928], [3.342, 9.08, 24.084], [6.844, 5.3, 22.697], [1.593, 10.227, 24.505], [10.395, 2.863, 20.394], [5.091, 10.227, 24.506], [1.59, 7.786, 24.459], [8.594, 4.973, 24.512], [4.943, 5.662, 18.814], [3.46, 2.782, 20.206], [6.842, 9.08, 24.086], [1.549, 1.359, 20.877], [1.592, 6.415, 22.988], [6.843, 0.047, 22.692], [3.34, 7.825, 22.503], [8.682, 6.675, 20.708], [7.459, 3.828, 18.52], [4.271, 6.914, 12.474], [0.186, 6.872, 18.749], [7.189, 7.579, 16.39], [0.926, 6.372, 15.113], [5.354, 2.585, 13.636], [3.637, 8.606, 16.523], [10.477, 4.301, 18.898], [9.233, 2.445, 15.072], [2.207, 1.932, 18.605], [8.552, 9.247, 20.561], [8.525, 0.267, 17.01], [4.286, 2.642, 15.85], [10.224, 9.481, 18.81], [1.818, 1.572, 12.912], [2.89, 2.85, 16.982], [0.098, 7.212, 16.64], [6.212, 0.054, 10.482], [8.236, 0.697, 15.226], [8.586, 0.129, 19.098], [0.42, 1.934, 14.431], [9.967, 0.264, 14.351], [4.686, 10.089, 16.939], [4.771, 7.319, 17.105], [2.174, 4.522, 16.339]]}, "structure_after_r2SCAN": {"cell_angstrom": [10.5, 10.5, 30.0], "elements": "O Si Si Si O O O Si O O O Si Si O Si O Si Si Si O Si O O Si O O O Si Si O O O O O Si O O Si O O Si O O O O Si O O Si O O O O Si O Si O O O Si Si O O Si O O O O O O O O O O O O O O O Hf O O O Hf O O O Hf O O Hf O Hf O O O O Hf O O O Hf O O Hf O O Hf Hf Hf O O O Hf O Hf O O O O O Hf Hf Hf Hf O O O Hf Hf O O Hf O O O Hf Hf Hf O Hf O O O O O O Sr O Sr Nb O O O O O O O O Nb Nb O Nb Nb Nb O O O O", "tags": "0011110000011011100100011010011000111010011111001101010011111000110111101221211111121212122121112112222112212112212122121212211112221222112122211111111111111111111111111", "positions_angstrom": [[3.377, 3.662, 6.165], [4.443, 4.417, 7.149], [7.119, 6.482, 9.377], [6.557, 9.752, 12.882], [7.702, 6.655, 12.682], [9.271, 8.333, 15.42], [4.053, 10.207, 8.614], [3.452, 9.07, 7.611], [10.32, 10.194, 5.978], [0.429, 7.787, 7.262], [9.6, 4.135, 7.476], [3.719, 8.374, 12.864], [5.134, 0.697, 9.336], [0.727, 4.237, 5.521], [1.518, 4.916, 14.61], [4.367, 1.915, 10.161], [1.097, 7.604, 11.559], [1.226, 7.245, 8.61], [0.24, 4.218, 8.595], [2.897, 4.964, 13.712], [5.361, 7.169, 7.093], [0.87, 9.965, 8.433], [9.397, 2.346, 5.488], [8.518, 7.72, 11.73], [0.801, 0.924, 10.367], [4.699, 8.564, 6.706], [7.922, 2.235, 10.463], [9.644, 3.925, 5.889], [10.428, 0.563, 9.108], [2.253, 8.625, 12.146], [8.895, 0.053, 9.527], [4.219, 6.012, 7.026], [7.773, 5.666, 8.121], [6.551, 6.678, 6.101], [1.219, 2.027, 11.457], [6.039, 4.652, 13.149], [10.011, 3.792, 9.934], [0.819, 9.331, 6.933], [0.556, 3.83, 13.96], [2.749, 7.837, 8.448], [1.814, 3.294, 6.368], [8.295, 7.316, 10.146], [1.536, 8.397, 16.549], [4.974, 9.363, 12.531], [6.928, 9.342, 14.432], [3.224, 5.573, 12.246], [6.019, 4.172, 6.756], [0.948, 5.666, 8.706], [7.498, 0.862, 9.71], [6.438, 1.25, 8.452], [9.992, 1.498, 7.855], [10.09, 7.733, 12.179], [1.41, 1.772, 5.957], [3.604, 3.379, 10.09], [2.364, 9.515, 6.482], [7.235, 5.285, 6.611], [1.785, 6.113, 11.664], [2.062, 3.079, 10.527], [0.762, 7.875, 10.009], [9.06, 3.195, 11.091], [7.046, 5.249, 12.112], [4.112, 3.984, 8.673], [5.928, 7.349, 8.621], [10.37, 1.303, 6.274], [6.521, 5.53, 10.557], [10.184, 2.438, 12.004], [1.483, 3.366, 7.966], [7.714, 9.083, 11.946], [6.897, 0.822, 12.972], [8.38, 4.318, 11.955], [3.949, 4.439, 11.294], [8.346, 4.826, 5.495], [1.56, 3.753, 20.188], [3.167, 5.118, 22.18], [10.166, -0.133, 22.177], [8.33, 1.189, 20.285], [6.666, 7.645, 21.99], [4.892, 6.591, 20.272], [8.509, 3.808, 20.193], [3.178, 8.026, 19.946], [4.952, 9.067, 19.992], [6.75, 1.331, 18.316], [6.763, 9.316, 18.311], [10.167, 3.644, 23.566], [1.356, 9.028, 20.144], [8.415, 2.35, 23.938], [9.992, 1.263, 18.442], [1.416, 0.98, 22.46], [4.417, 2.031, 17.814], [4.916, 7.602, 23.946], [3.167, 3.642, 23.563], [5.39, 4.727, 16.615], [4.918, 0.98, 22.46], [3.124, 4.147, 18.22], [1.345, 6.491, 20.405], [8.892, 5.966, 16.548], [3.165, 2.391, 21.977], [5.974, 2.846, 16.763], [4.829, 1.252, 20.257], [1.42, 4.79, 23.997], [3.166, -0.136, 22.174], [8.416, 6.236, 22.477], [1.416, 2.35, 23.931], [5.116, 3.891, 19.705], [1.463, 5.254, 18.81], [8.417, 10.047, 23.994], [10.167, 5.12, 22.185], [6.664, 7.867, 19.851], [10.166, 8.9, 23.573], [1.206, -0.005, 18.72], [2.992, 6.678, 18.454], [4.917, 2.349, 23.932], [10.159, 2.395, 21.979], [8.554, 5.264, 18.458], [4.917, 4.789, 23.996], [10.15, 7.906, 19.91], [10.158, 7.647, 21.991], [8.414, 7.604, 23.952], [1.475, 1.688, 15.664], [6.665, 2.393, 21.978], [6.731, 6.439, 18.396], [8.416, 0.983, 22.463], [6.832, 2.75, 19.871], [4.919, 6.232, 22.474], [6.668, 3.642, 23.565], [3.489, 8.416, 14.463], [3.087, 9.557, 18.396], [6.686, 1.912, 15.225], [5.07, 0.009, 18.481], [3.167, 8.898, 23.569], [6.669, 5.118, 22.182], [1.418, 10.045, 23.991], [10.255, 2.698, 19.878], [4.916, 10.045, 23.992], [1.414, 7.604, 23.944], [8.418, 4.791, 23.998], [4.799, 5.605, 18.291], [3.35, 2.679, 19.765], [6.667, 8.898, 23.572], [1.316, 1.156, 20.377], [1.417, 6.233, 22.474], [6.668, -0.135, 22.177], [3.164, 7.643, 21.989], [8.53, 6.523, 20.217], [7.333, 3.732, 18.01], [4.182, 6.877, 12.392], [-0.005, 6.724, 18.26], [6.918, 6.946, 15.415], [0.792, 6.354, 14.753], [5.108, 2.476, 13.236], [3.469, 8.611, 16.362], [10.306, 4.138, 18.393], [9.168, 2.34, 15.109], [2.139, 1.762, 18.212], [8.4, 9.088, 20.116], [8.33, 0.107, 16.619], [4.119, 2.656, 15.419], [10.023, 9.313, 18.316], [1.886, 1.591, 12.82], [2.774, 2.752, 16.626], [-0.118, 7.263, 16.191], [6.215, 0.051, 10.416], [8.048, 0.584, 14.872], [8.416, -0.02, 18.654], [0.225, 1.924, 14.249], [9.726, 0.31, 13.882], [4.54, 10.124, 16.498], [4.72, 7.345, 16.797], [1.904, 4.46, 16.137]]}, "run_times": ["melt and quench of 2 cells with the learned potential PET-MAD, 64 runs (169 atoms): 2,205 to 4,944 s each on 4 vCPUs (AMD EPYC, Intel Xeon).", "r²SCAN relaxation, 128 runs (169 atoms): 111 to 1,099 s each on 16 vCPUs (AMD EPYC, Intel Xeon).", "HSE06 single point, 4 runs (169 atoms): 455 to 618 s each on 16 vCPUs (AMD EPYC)."]}